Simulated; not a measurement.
{"formula": "MgZn7O8", "space_group": "P3m1", "property": "Seebeck coefficient against doping and temperature", "of": {"carriers": "holes"}, "method": {"name": "Boltzmann equation at a constant relaxation time, on HSE06's bands with spin–orbit coupling, as our own script fitted them to its levels and r²SCAN's", "program": "The DFT code and BoltzTraP2 26.3.1"}, "notes": ["BoltzTraP2 interpolated the bands from 78 k-points that symmetry leaves distinct, and misses further points near the edges by about 1 meV.", "Each mass is that of one parabolic band with as many holes and the same conductivity or Seebeck coefficient.", "The values without an axis are for grains of all orientations side by side.", "While one sign of carrier conducts, the coefficient depends on how the relaxation time changes with energy, and not on its length. The second set of values has scattering in proportion to the density of states, which in doped crystals missed measurements by more, nearly always falling short, and sometimes had the wrong sign.", "Doping only moves the Fermi level in the static crystal's bands, which is crude at 10²¹ per cm³. Phonon drag and polarons are left out, and whether the crystal can be so doped or so heated isn't calculated.", "The remaining notes are on the crystal's structure and ground state.", "The gap of an oxide of Zn, Cd, In or tetravalent Sn in r²SCAN is often half the real one."], "caution": "Some of these results are doubtful; see the notes after them.", "values": {"net_doping_per_cm3": [1e+18, 1e+19, 1e+20, 1e+21], "seebeck_coefficient_microvolt_per_K": {"300 K": [643, 446, 254, 104], "600 K": [748, 550, 354, 174], "900 K": [804, 605, 408, 217]}, "seebeck_coefficient_with_scattering_by_density_of_states_microvolt_per_K": {"300 K": [568, 372, 189, 60], "600 K": [678, 480, 285, 119], "900 K": [740, 542, 346, 164]}, "seebeck_coefficient_by_axis_microvolt_per_K": {"a": {"300 K": [639, 441, 249, 100], "600 K": [743, 545, 349, 170], "900 K": [798, 599, 402, 212]}, "c": {"300 K": [658, 460, 269, 112], "600 K": [763, 565, 368, 184], "900 K": [818, 620, 422, 230]}}, "conductivity_over_relaxation_time_1e18_per_ohm_m_s": {"300 K": [0.013, 0.13, 1.3, 13], "600 K": [0.013, 0.13, 1.3, 12], "900 K": [0.012, 0.12, 1.2, 12]}, "conductivity_over_relaxation_time_by_axis_1e18_per_ohm_m_s": {"a": {"300 K": [0.015, 0.15, 1.5, 14], "600 K": [0.014, 0.14, 1.4, 13], "900 K": [0.013, 0.13, 1.3, 12]}, "c": {"300 K": [0.0097, 0.097, 0.98, 11], "600 K": [0.01, 0.1, 1.0, 11], "900 K": [0.011, 0.11, 1.1, 11]}}, "fermi_level_below_the_valence_band_top_eV": {"300 K": [-0.12, -0.06, 0.0, 0.11], "600 K": [-0.31, -0.19, -0.07, 0.08], "900 K": [-0.52, -0.34, -0.16, 0.04]}, "conductivity_mass_in_electron_masses": {"300 K": [2.1, 2.1, 2.1, 2.2], "600 K": [2.2, 2.2, 2.2, 2.3], "900 K": [2.3, 2.3, 2.3, 2.4]}, "seebeck_mass_in_electron_masses": {"300 K": [3.2, 3.2, 3.2, 3.8], "600 K": [3.6, 3.6, 3.6, 3.8], "900 K": [3.7, 3.7, 3.7, 3.7]}, "highest_power_factor_over_relaxation_time_1e10_W_per_m_K2_s": {"300 K": 14, "600 K": 37, "900 K": 56}, "doping_at_that_power_factor_per_cm3": {"300 K": 1e+21, "600 K": 1e+21, "900 K": 1e+21}, "seebeck_coefficient_at_that_power_factor_microvolt_per_K": {"300 K": 104, "600 K": 174, "900 K": 217}, "gap_of_these_bands_eV": 2.81}, "structure": {"cell": {"a": 6.478, "c": 5.199}, "sites": [["Mg", "1a", 0, 0, 0], ["Zn", "1b", "1/3", "2/3", 0.4987], ["Zn", "3d", 0.5007, 0.4993, 0.998], ["Zn", "3d", 0.8332, 0.1668, 0.5005], ["O", "1a", 0, 0, 0.3792], ["O", "1b", "1/3", "2/3", 0.8799], ["O", "3d", 0.5001, 0.4999, 0.3796], ["O", "3d", 0.8342, 0.1658, 0.8809]], "relaxed_in": "r²SCAN", "starting_structure": "a calculated one from the Materials Project"}, "ground_state": {"method": "r²SCAN", "program": "dft", "energy_above_hull_meV_per_atom": 12, "magnetic_order": "none"}, "notes_on_the_results": {"notes": ["The bands are r²SCAN's, corrected by a fit to HSE06's own levels at 40 k-points. Near the edges the fit misses a point that is left out of it by about 2 meV, on average.", "The bands have a gap of 2.81 eV, against a gap of 1.52 eV in r²SCAN with spin–orbit coupling.", "Within 0.3 eV of their top, the valence bands have maxima at Γ (one valley), at Γ (one valley, 0.01 eV lower) and at Γ (one valley, 0.09 eV lower).", "The highest power factor is sought among the dopings of 10¹⁷ to 10²¹ per cm³ that give the coefficient the carriers' own sign, and leave the Fermi level within 0.5 eV of the gap. At 300, 600 and 900 K it is still rising at one of those limits."], "on_the_method": {"known_error": "In our only tests with gaps over 1 eV in r²SCAN, on three oxides and TiCoSb, whose gaps reach 2.2 eV, it fell short of all 14 measured coefficients, typically by a third."}}, "run_times": {"this_property": ["r²SCAN+SOC single point with band energies, 5 runs (16 atoms, 60 k-points): from 10 s (bands at 18 k-points) to 22 s (bands at 31 k-points) on 16 vCPUs (AMD EPYC), summing to 76 s.", "Gaussian-process model of a hybrid's correction to the bands, 3 runs: 1 to 2 s each on 4 vCPUs (Intel Xeon), summing to 4 s.", "HSE06+SOC single point with band energies, 3 runs (16 atoms, 36 k-points, light settings): from 3.5 min (bands at 9 k-points) to 5.1 min (bands at 12 k-points) on 16 vCPUs (AMD EPYC), summing to 13 min.", "BoltzTraP2, band interpolation and Boltzmann transport (16 atoms, 22 bands, 78 irreducible k-points): 8 s on 4 vCPUs (Intel Xeon).", "BoltzTraP2, band interpolation and search for valleys (16 atoms, 22 bands, 78 irreducible k-points): 3 s on 4 vCPUs (Intel Xeon).", "Together these used 3.8 vCPU-hours."]}}